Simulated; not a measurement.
{"material": "amorphous SiO₂/largely crystalline HfO₂ with an oxide layer of 50% Al and 50% Na", "family": "dipole layers between amorphous silica and largely crystalline hafnia", "design": {"dopant": "Na", "codopant": "Al", "share": 50}, "added_cations_1e14_per_cm2": {"Al": 3.63, "Na": 3.63}, "method": "Learned potentials made this structure. NEP89 quenched the two films, and PET-MAD relaxed them, and then, with every mass set to 25 u, melted the middle of the stack at 5000 K, held it at 3200 K for 4.5 ps, cooled it to 1400 K in 9 ps and then to 100 K, and relaxed it. r²SCAN at 500 eV (PAW, Γ point, dipole correction) then relaxed it for up to 12 steps, towards 0.12 eV/Å. Atoms tagged 0 stayed where the potentials put them, and those tagged 2 moved as one body. The undoped stacks' and crystalline oxides' values were calculated beforehand in the DFT code, with the same PAW files. A threshold shift is the vacuum step of a blank, which is the same stack with a layer of HfO₂, less this stack's.", "check_against_measurements": "This method missed its check: for six elements, differences between mean shifts were 0.32 V off, where 0.25 was allowed and predicting no change gives 0.44. That supports a large change's direction, and not its size. The other quantities are unchecked. Measured with Al alone, in other stacks: +40 mV for each 10¹⁴/cm² (Suarez-Segovia et al., IEEE Electron Device Letters), and +0.12 V for 0.56 nm of its oxide (Zheng et al., IEEE Transactions on Electron Devices, 2022). No measured shift was compared for Na.", "limits": "There is no silicon channel, gate metal or fixed charge, and the layer was put at the interface by hand. The potentials have no explicit long-range electrostatics. PET-MAD's energies favour large dipoles more than r²SCAN's do, so it probably exaggerates differences between layers. The slab's free faces can set its gap. The melt's height is fixed by an assumed volume for each oxide, which the added thickness mostly repeats.", "note": "This is one small glass. Its step scatters from glass to glass by 0.6 to 1.2 V, depending on the layer, so only the mean of many is a prediction. A state's shares are as the DFT code divides it among the atoms, and another division would give other shares.", "zero_of_the_shifts": "The blank only adds HfO₂ to HfO₂, which should shift nothing, yet its vacuum step lies 0.26 ± 0.05 V from that of the stack with no layer, for an unknown cause. So the zero of these shifts is unsure by about that much, and those from the blank were mostly more negative than the measured ones.", "threshold_shift_of_all_cells_V": {"mean": -0.811, "standard_error": 0.077, "cells": 125, "mean_from_the_stack_with_no_layer": -0.545}, "r2SCAN": {"vacuum_step_hafnia_less_silica_eV": -1.304, "slab_gap_eV": 3.319, "highest_filled_state_shares": {"O": 0.94, "Si": 0.05, "Hf": 0.0, "Al": 0.0, "Na": 0.01}, "lowest_empty_state_shares": {"O": 0.39, "Si": 0.0, "Hf": 0.6, "Al": 0.0, "Na": 0.0}, "threshold_shift_V": -0.289, "largest_force_left_eV_per_angstrom": 0.056, "dopants": {"Al": {"effective_coordination_number": 3.88, "oxygen_bond_angstrom": 1.77, "share_of_its_oxygens_on_Si": 0.43, "share_of_its_oxygens_on_Hf": 0.57}, "Na": {"effective_coordination_number": 3.84, "oxygen_bond_angstrom": 2.399, "share_of_its_oxygens_on_Si": 0.74, "share_of_its_oxygens_on_Hf": 0.37}}, "Si_O_Si_bridges": 43, "oxygens_on_one_Si": 10, "O_O_bonds": 0}, "structure_from_the_learned_potentials": {"cell_angstrom": [10.5, 10.5, 28.0], "elements": "O O O Si O Si O Si O O O Si Si O Si O Si O O Si O O O Si Si O O O Si Si O Si O Si O Si O Si O Si O O Si O Si O O O O Si O O O O O O O O O O Si O Si O Si O O O O O Si O O O O O Hf O Hf Hf Hf Hf O O O O Hf O O Hf O O Hf O O Hf O O Hf O O O Hf O O O O Hf O Hf Hf O O O Hf O Hf O Hf O Hf O O Hf O O O O O O O O O O Hf Hf O Hf O Hf O O Hf O Al O O O Na Al O Al O O Na Na Na O Al O", "tags": "0001011001011100000101101101110001101010100110110100101011000011010100011111211122112121222222122211211121212212221112121112222121121121221221121111111111111111", "positions_angstrom": [[5.747, 2.725, 7.519], [1.735, 3.892, 5.551], [0.318, 4.396, 7.697], [6.194, 3.155, 9.025], [6.294, 5.914, 7.38], [5.284, 4.269, 11.666], [0.097, 4.171, 10.428], [0.259, 4.372, 6.07], [9.318, 0.576, 5.289], [10.213, 6.745, 14.459], [5.131, 6.697, 5.284], [9.618, 9.721, 10.537], [1.026, 4.776, 9.174], [1.672, 2.56, 11.966], [8.843, 1.992, 5.949], [10.344, 5.91, 5.667], [7.461, 5.685, 8.482], [9.013, 8.357, 5.929], [1.593, 8.544, 7.653], [6.944, 8.169, 10.259], [6.5, 4.325, 5.329], [5.627, 8.881, 9.621], [3.855, 3.937, 12.337], [5.953, 2.95, 5.93], [1.437, 8.001, 9.19], [6.696, 8.108, 11.848], [3.918, 0.04, 8.516], [0.978, 6.473, 9.239], [0.138, 5.156, 14.59], [4.201, 8.96, 8.871], [9.634, 3.344, 5.459], [9.035, 6.769, 6.131], [1.346, 0.962, 8.322], [0.228, 3.379, 11.862], [6.332, 3.122, 12.161], [6.416, 5.857, 5.75], [0.453, 8.869, 10.142], [2.049, 9.017, 6.17], [6.33, 1.799, 9.882], [10.226, 0.905, 8.352], [7.075, 6.622, 9.738], [4.352, 7.884, 7.622], [3.193, 3.701, 6.279], [2.499, 4.327, 9.333], [6.182, 7.048, 12.937], [0.735, 9.336, 5.313], [2.995, 8.261, 9.752], [2.502, 0.138, 18.7], [9.304, 1.963, 7.518], [5.987, 1.643, 11.477], [8.743, 6.346, 7.704], [9.842, 10.011, 7.626], [0.129, 4.485, 13.1], [4.4, 3.028, 5.366], [8.297, 8.964, 9.952], [3.531, 5.275, 6.76], [5.274, 4.15, 10.009], [5.868, 5.671, 12.146], [7.236, 1.981, 5.614], [2.794, 10.474, 6.278], [9.833, 9.723, 6.025], [7.792, 6.409, 5.176], [3.198, 2.431, 12.507], [7.298, 6.908, 14.113], [3.943, 6.858, 6.386], [9.718, 0.708, 9.862], [7.516, 4.09, 8.798], [0.678, 0.509, 14.513], [2.828, 7.73, 5.573], [3.059, 2.506, 7.401], [2.815, 0.906, 7.631], [6.964, 0.609, 12.164], [2.243, 2.791, 19.091], [2.861, 9.964, 15.734], [8.901, 9.133, 15.283], [1.524, 4.741, 15.346], [0.499, 5.601, 22.394], [5.973, 9.351, 15.572], [0.734, 1.445, 18.476], [2.074, 9.105, 17.33], [2.25, 8.265, 21.289], [7.498, 5.602, 22.394], [1.946, 1.933, 16.692], [8.432, 1.304, 14.383], [7.5, 6.854, 20.81], [9.461, 2.412, 12.11], [9.248, 8.265, 21.292], [7.52, 7.585, 16.701], [7.497, 4.13, 21.006], [5.746, 3.014, 21.296], [0.498, 9.38, 21.006], [9.247, 4.454, 22.821], [7.5, 0.349, 22.4], [7.496, 1.603, 20.818], [9.526, 9.975, 12.121], [0.498, 0.348, 22.4], [5.753, 9.702, 22.821], [2.248, 4.452, 22.824], [9.239, 3.933, 17.398], [2.255, 7.759, 19.127], [7.501, 9.383, 21.003], [5.764, 8.139, 19.177], [7.488, 7.078, 18.741], [9.274, 2.556, 19.139], [5.743, 1.646, 22.772], [3.589, 5.149, 17.914], [2.247, 6.894, 22.762], [0.276, 6.684, 18.654], [5.748, 6.897, 22.764], [3.997, 5.601, 22.392], [5.56, 4.226, 17.416], [3.995, 4.128, 21.004], [9.246, 9.7, 22.824], [9.25, 1.644, 22.772], [2.274, 3.916, 17.022], [0.724, 7.616, 17.037], [5.356, 7.45, 15.63], [2.246, 1.642, 22.775], [9.661, 0.575, 15.723], [5.746, 4.456, 22.818], [4.014, 1.507, 18.652], [5.971, 5.693, 18.721], [5.65, 0.442, 18.49], [2.246, 3.011, 21.299], [0.498, 6.853, 20.809], [3.999, 6.854, 20.809], [2.251, 9.699, 22.819], [9.343, 4.628, 15.493], [9.251, 6.895, 22.766], [4.847, 7.535, 13.715], [4.212, 2.805, 17.04], [0.498, 1.601, 20.817], [0.356, 10.281, 17.418], [8.88, 5.632, 18.44], [9.246, 3.013, 21.298], [4.16, 6.872, 18.744], [3.995, 1.602, 20.817], [5.751, 8.265, 21.29], [9.262, 8.032, 19.189], [4.0, 0.349, 22.399], [4.003, 9.381, 21.006], [8.059, 0.242, 17.302], [7.27, 1.573, 18.652], [0.498, 4.128, 21.007], [8.692, 7.379, 15.1], [5.685, 2.889, 19.216], [7.336, 3.161, 17.263], [5.643, 5.479, 15.913], [8.044, 3.568, 13.836], [8.666, 0.942, 12.684], [3.894, 7.797, 16.969], [7.47, 9.409, 16.358], [3.217, 1.802, 13.995], [10.076, 2.212, 16.845], [4.901, 10.44, 13.995], [0.482, 8.886, 13.584], [3.962, 5.824, 9.208], [0.663, 4.736, 17.963], [2.208, 0.993, 15.193], [4.357, 1.458, 11.725]]}, "structure_after_r2SCAN": {"cell_angstrom": [10.5, 10.5, 28.0], "elements": "O O O Si O Si O Si O O O Si Si O Si O Si O O Si O O O Si Si O O O Si Si O Si O Si O Si O Si O Si O O Si O Si O O O O Si O O O O O O O O O O Si O Si O Si O O O O O Si O O O O O Hf O Hf Hf Hf Hf O O O O Hf O O Hf O O Hf O O Hf O O Hf O O O Hf O O O O Hf O Hf Hf O O O Hf O Hf O Hf O Hf O O Hf O O O O O O O O O O Hf Hf O Hf O Hf O O Hf O Al O O O Na Al O Al O O Na Na Na O Al O", "tags": "0001011001011100000101101101110001101010100110110100101011000011010100011111211122112121222222122211211121212212221112121112222121121121221221121111111111111111", "positions_angstrom": [[5.747, 2.725, 7.519], [1.735, 3.892, 5.551], [0.318, 4.396, 7.697], [6.218, 3.131, 9.013], [6.294, 5.914, 7.38], [5.296, 4.213, 11.636], [0.142, 4.098, 10.369], [0.259, 4.372, 6.07], [9.318, 0.576, 5.289], [10.29, 6.603, 14.379], [5.131, 6.697, 5.284], [9.634, 9.697, 10.512], [1.058, 4.768, 9.151], [1.738, 2.435, 11.841], [8.843, 1.992, 5.949], [10.344, 5.91, 5.667], [7.461, 5.685, 8.482], [9.013, 8.357, 5.929], [1.593, 8.544, 7.653], [6.951, 8.178, 10.222], [6.5, 4.325, 5.329], [5.644, 8.902, 9.587], [3.881, 3.863, 12.321], [5.953, 2.95, 5.93], [1.454, 7.986, 9.182], [6.685, 8.113, 11.804], [3.918, 0.04, 8.516], [0.981, 6.463, 9.237], [0.269, 5.028, 14.501], [4.207, 8.964, 8.86], [9.634, 3.344, 5.459], [9.035, 6.769, 6.131], [1.346, 0.962, 8.322], [0.309, 3.291, 11.786], [6.368, 3.087, 12.126], [6.416, 5.857, 5.75], [0.472, 8.854, 10.13], [2.049, 9.017, 6.17], [6.43, 1.771, 9.844], [10.226, 0.905, 8.352], [7.065, 6.626, 9.725], [4.352, 7.884, 7.622], [3.193, 3.701, 6.279], [2.545, 4.362, 9.3], [6.223, 6.993, 12.852], [0.735, 9.336, 5.313], [3.01, 8.252, 9.746], [2.674, -0.046, 18.562], [9.304, 1.963, 7.518], [6.053, 1.608, 11.427], [8.743, 6.346, 7.704], [9.842, 10.011, 7.626], [0.307, 4.407, 12.998], [4.4, 3.028, 5.366], [8.315, 8.95, 9.914], [3.531, 5.275, 6.76], [5.263, 4.079, 9.986], [5.856, 5.642, 12.047], [7.236, 1.981, 5.614], [2.794, 10.474, 6.278], [9.833, 9.723, 6.025], [7.792, 6.409, 5.176], [3.253, 2.339, 12.416], [7.388, 6.823, 13.972], [3.943, 6.858, 6.386], [9.729, 0.691, 9.86], [7.516, 4.09, 8.798], [0.803, 0.377, 14.387], [2.828, 7.73, 5.573], [3.059, 2.506, 7.401], [2.815, 0.906, 7.631], [7.017, 0.58, 12.138], [2.398, 2.624, 18.945], [2.99, 9.772, 15.562], [9.017, 9.029, 15.138], [1.662, 4.623, 15.25], [0.653, 5.418, 22.247], [6.094, 9.248, 15.478], [0.903, 1.248, 18.36], [2.241, 8.932, 17.186], [2.404, 8.083, 21.142], [7.652, 5.419, 22.247], [2.163, 1.736, 16.584], [8.525, 1.236, 14.354], [7.654, 6.671, 20.664], [9.524, 2.359, 12.079], [9.402, 8.082, 21.145], [7.653, 7.469, 16.554], [7.651, 3.947, 20.859], [5.9, 2.831, 21.149], [0.652, 9.198, 20.86], [9.401, 4.271, 22.674], [7.654, 0.167, 22.253], [7.65, 1.42, 20.672], [9.544, 9.915, 12.097], [0.653, 0.166, 22.254], [5.907, 9.52, 22.675], [2.403, 4.269, 22.677], [9.413, 3.773, 17.285], [2.4, 7.58, 18.987], [7.655, 9.2, 20.856], [5.913, 7.968, 19.025], [7.643, 6.922, 18.596], [9.416, 2.396, 19.003], [5.898, 1.463, 22.626], [3.751, 4.983, 17.747], [2.401, 6.711, 22.615], [0.431, 6.53, 18.506], [5.902, 6.714, 22.617], [4.151, 5.419, 22.245], [5.729, 4.082, 17.255], [4.149, 3.946, 20.857], [9.4, 9.518, 22.678], [9.404, 1.461, 22.626], [2.424, 3.742, 16.898], [0.884, 7.454, 16.892], [5.504, 7.341, 15.543], [2.4, 1.459, 22.628], [9.809, 0.46, 15.616], [5.9, 4.273, 22.671], [4.177, 1.346, 18.482], [6.126, 5.528, 18.583], [5.81, 0.294, 18.305], [2.4, 2.828, 21.152], [0.652, 6.67, 20.662], [4.153, 6.671, 20.662], [2.405, 9.517, 22.672], [9.499, 4.424, 15.373], [9.405, 6.712, 22.619], [4.903, 7.456, 13.664], [4.386, 2.661, 16.878], [0.652, 1.419, 20.67], [0.521, 10.116, 17.268], [9.025, 5.495, 18.253], [9.4, 2.831, 21.151], [4.315, 6.687, 18.616], [4.15, 1.42, 20.67], [5.905, 8.083, 21.143], [9.411, 7.876, 19.046], [4.155, 0.166, 22.253], [4.157, 9.199, 20.859], [8.238, 0.109, 17.191], [7.424, 1.435, 18.515], [0.652, 3.946, 20.86], [8.782, 7.282, 14.969], [5.827, 2.726, 19.066], [7.505, 3.013, 17.126], [5.828, 5.353, 15.774], [8.071, 3.483, 13.821], [8.724, 0.894, 12.655], [4.038, 7.649, 16.867], [7.602, 9.31, 16.238], [3.305, 1.676, 13.884], [10.306, 2.074, 16.735], [4.99, 10.278, 13.866], [0.558, 8.764, 13.478], [4.022, 5.853, 9.243], [0.826, 4.584, 17.856], [2.341, 0.816, 15.07], [4.42, 1.413, 11.606]]}, "run_times": ["melt and quench of 2 cells with the learned potential PET-MAD, 64 runs (160 atoms): 2,497 to 6,176 s each on 4 vCPUs (AMD EPYC, Intel Xeon).", "r²SCAN relaxation, 125 runs (160 atoms): 102 to 936 s each on 16 vCPUs (AMD EPYC, Intel Xeon).", "HSE06 single point, 4 runs (160 atoms): 386 to 855 s each on 16 vCPUs (AMD EPYC, Intel Xeon)."]}